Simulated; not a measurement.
{"subject": "A step of wet etching: the Si–H bond of Si(SiH₃)₃–H, attacked in water by water, with 2 further water molecules", "context": "The cluster is a free molecule that stands for one site of silicon, with no lattice to hold it. The etchant is met in rinses and every aqueous bath. Clusters and etchants are crossed systematically, so this needn't be a workable etch, and one step's rate isn't a film's etch rate.", "cluster_smiles": "[SiH3][Si:1]([SiH3])([SiH3])[H:2]", "etchant_smiles": "[OH2:3]", "numbered_atoms": "1 is the centre, 2 leaves it, and 3 or an atom like it attacks. Protons on N, O, S and halogens are free to move, so the names are of the starting forms.", "total_charge": 0, "method": {"search": "A learned potential (OrbMol-v2), with a correction for the solvent that we fitted to DFT, searched at random for the complexes, intermediates and saddles, with protons passing directly or by way of the other molecules. It kept only paths on which the named etchant breaks the named bond, though a water may bind the centre too, and which leave the cluster's other bonds whole. So an attack by another of the molecules, on another bond or on a capping group may be faster. Most of that search ran on a quicker network that we taught to copy the potential, which then refined the lowest. All structures are closed shells, so no path by way of radicals, or of the solid's own electrons and holes, was searched.", "structures_and_vibrations": "B3LYP-D4 in PySCF, in a C-PCM continuum of water with SMD's radii (but at least 2 Å for metals), then converged the lowest candidates, followed each saddle downhill to both its ends by relaxations in short steps, and gave the vibrations, by differences of its forces. Its basis is def2-SVP on H to F, and def2-TZVP on heavier atoms without the main groups' f functions, with diffuse functions on N, chalcogens and halogens. Every structure, vibration and energy here is from DFT or beyond. ", "energies": "Final energies are single points by PySCF, in the def2-TZVPD basis with density fitting, in SMD's continuum of water at 25 °C, with SMD18's radii for Br and I and at least 2 Å for each metal. Elements past Kr have def2's scalar-relativistic core potentials, and there is no other relativity, no spin–orbit coupling and no counterpoise correction. The second continuum is C-PCM, with 1.2 times the van der Waals radii (1.32 Å for H, and at least 2.4 Å for metals) and no surface tensions. The values in a vacuum are on the same structures. There most ions with two or more negative charges don't bind their last electrons, which only the basis holds in. CCSD(T) is a composite estimate of its basis limit in a vacuum, with ωB97M-V's solvation energy added: Hartree–Fock in quadruple zeta, MP2's correlation extrapolated from triple and quadruple zeta (both by PySCF), and Psi4's DLPNO-CCSD(T) less its local MP2 in triple zeta, with its normal cut-offs, but for a tight one on pairs and looser ones on triples. The bases are jun-cc-pV(n+d)Z for H, B to F and Al to Cl, cc-pwCVnZ for the d block, and aug-cc-pwCVnZ less its highest diffuse shell for the heavier p block, with core potentials from Cu on. The d block's outer cores and the heavier p block's d shells are correlated, and other cores are frozen. On 14 small reactions of ours, the local approximation was 0.014 eV (0.6% of their mean size) from canonical CCSD(T) on average, and at most 0.04 eV (3%), and bound every complex a little too weakly.", "charges_and_bond_orders": "Charges, Wiberg's bond orders (both in intrinsic atomic orbitals) and frontier levels are ωB97M-V's in SMD. Atoms are numbered by their lines in that point's own structure, and angles are in degrees.", "free_energies": "A free energy adds to each method's energy the zero-point and thermal terms of a rigid rotor and harmonic oscillator, with Grimme's free-rotor entropy for soft modes, at 1 mol/L. Each state is the lowest arrangement that was found for it, with no symmetry number or entropy of conformers, so values are for one bond. Changes of conformer and of hydrogen bonds, the moves of protons away from an intermediate's centre or within the reactants' and products' complexes, and a metal's uptake of water are all taken to be fast.", "barriers_and_rates": "The barrier is the largest rise in free energy along the path, from the separate reactants, their complex, or any intermediate that is reached before that rise's top. B3LYP-D4, with estimated thermal terms, judges which minima off the path are so reached. But where such a minimum seemed deep enough to raise the barrier, and its way in lay within about 30 kJ/mol of that top, ωB97M-V at 25 °C settles it for all methods. Every method's barrier is along the path that is lowest by ωB97M-V, which needn't be its own lowest. Rates are Eyring's, with no tunnelling or recrossing. The continuum is that of pure water at 25 °C at every temperature, which is a rough stand-in for a hot or concentrated bath, and its own entropy is counted in the energy. Bringing molecules together costs a gas's entropy here, so a barrier from the separate reactants probably grows too fast with temperature, by roughly 15 kJ/mol in 100 K, and these rates give no reliable activation energy."}, "known_errors": "These calculations missed their check against measurements, in every method. On 31 measured rates of molecules in water, ωB97M-V's barriers are 13 kJ/mol (17%) off on average, which is over a hundredfold in rate. It orders 49 of 53 clearly different pairs of molecules' rates rightly, but its differences are about as far off as the measured ones are large. Against 19 etch rates of Si, Ge and their compounds, each taken as one site's barrier, it's 27 kJ/mol (30%) off, and orders only 16 of 21 clear pairs rightly, so it doesn't predict selectivities. Its 22 activation energies are 30 kJ/mol (51%) too low on average. No molecule tested an oxidation, fluoride's attack on Si, or any bond of Si or Ge but Si–O, and nothing tested HfO₂, ZrO₂, a low-k film or any III–V compound but AlN. For Si–Si and Si–H bonds, ωB97M-V's barriers are 4 kJ/mol (5%) off on average against five etch rates of silicon, in baths with no oxidant. In our own tests, three new searches in place of the one, with an earlier and less thorough way of following them up, moved 102 barriers by 4 kJ/mol (6%) on average, 13 of them by over 10, and by at most 26. Converging and vibrating the structures again in a triple-zeta basis on every atom moved 21 smaller cases' barriers by 1.2 kJ/mol (1.4%) on average, and by at most 4. The forces leave out the grid's response. Adding it, on a finer grid, moved 34 structures' free energies by 0.3 kJ/mol on average (0.4% of a typical barrier), and by at most 3.", "separate_reactants": {"about": "The zero of every level is the cluster alone at 1 mol/L, and the etchant together with its waters at 18.4 mol/L, which is pure water's 55.3 shared among such clusters, each in the continuum.", "cluster": {"centre": "Si2", "centre's_charge": -0.0, "centre's_neighbours": [{"atoms": "Si2–H8", "group": "H, which leaves", "length_ang": 1.491, "bond_order": 0.96, "charge": -0.09}, {"atoms": "Si2–Si1", "group": "SiH₃", "length_ang": 2.346, "bond_order": 1.0, "charge": 0.41, "angle_from_the_leaving_atom": 109}, {"atoms": "Si2–Si3", "group": "SiH₃", "length_ang": 2.346, "bond_order": 1.0, "charge": 0.41, "angle_from_the_leaving_atom": 109}, {"atoms": "Si2–Si4", "group": "SiH₃", "length_ang": 2.346, "bond_order": 1.0, "charge": 0.41, "angle_from_the_leaving_atom": 109}], "highest_filled_eV": -9.767, "lowest_empty_eV": 1.078}, "etchant_with_its_waters": {"molecules": "3 H₂O", "highest_filled_eV": -11.383}}, "mechanism": "direct: no adduct of the new group was found to lie on the path", "lowest_path_found": [{"point": "the reactants' complex", "molecules": "Si₄H₁₀ + 3 H₂O", "free_energy_at_25_C_kJ_per_mol": {"ωB97M-V": 25.1, "PBE0-D3(BJ)": 23.8, "r²SCAN-D4": 24.3, "LC-ωPBE-D3(BJ)": 23.4, "CCSD(T)": 27.8, "ωB97M-V in C-PCM": 32.2}, "energy_without_thermal_terms_by_ωB97M-V_kJ_per_mol": -20.2, "centre": "Si2", "centre's_charge": -0.01, "centre's_neighbours": [{"atoms": "Si2–H5", "group": "H, which leaves", "length_ang": 1.49, "bond_order": 0.96, "charge": -0.09}, {"atoms": "Si2–Si1", "group": "SiH₃", "length_ang": 2.346, "bond_order": 1.0, "charge": 0.42, "angle_from_the_leaving_atom": 109}, {"atoms": "Si2–Si3", "group": "SiH₃", "length_ang": 2.346, "bond_order": 1.0, "charge": 0.41, "angle_from_the_leaving_atom": 110}, {"atoms": "Si2–Si4", "group": "SiH₃", "length_ang": 2.346, "bond_order": 1.0, "charge": 0.4, "angle_from_the_leaving_atom": 110}]}, {"point": "saddle 1", "what": "Between the two ends of its descents, Si2–O7 forms, Si2–H5 breaks, H18 moves from O6 to O8, H21 moves from O7 to O6 and H22 moves from O8 to H5.", "unstable_mode_per_cm": "554i", "that_mode_mostly_changes": ["H5–H22", "O8–H22", "Si2–H5"], "free_energy_at_25_C_kJ_per_mol": {"ωB97M-V": 157.8, "PBE0-D3(BJ)": 142.4, "r²SCAN-D4": 131.6, "LC-ωPBE-D3(BJ)": 163.0, "CCSD(T)": 172.8, "ωB97M-V in C-PCM": 164.1}, "energy_without_thermal_terms_by_ωB97M-V_kJ_per_mol": 113.8, "centre": "Si2", "centre's_charge": 0.49, "centre's_neighbours": [{"atoms": "Si2–H5", "group": "H, which leaves", "length_ang": 1.716, "bond_order": 0.41, "charge": -0.3}, {"atoms": "Si2–Si1", "group": "SiH₃", "length_ang": 2.353, "bond_order": 0.93, "charge": 0.35, "angle_from_the_leaving_atom": 82}, {"atoms": "Si2–Si3", "group": "SiH₃", "length_ang": 2.441, "bond_order": 0.79, "charge": 0.2, "angle_from_the_leaving_atom": 177}, {"atoms": "Si2–Si4", "group": "SiH₃", "length_ang": 2.351, "bond_order": 0.94, "charge": 0.34, "angle_from_the_leaving_atom": 85}, {"atoms": "Si2–O7", "group": "OH", "length_ang": 1.729, "bond_order": 0.62, "charge": -0.87, "hydrogen_bonds_accepted": 1, "angle_from_the_leaving_atom": 82}], "other_changing_bonds": [{"atoms": "H5–H22", "length_ang": 1.148, "bond_order": 0.26}, {"atoms": "O6–H18", "length_ang": 1.487, "bond_order": 0.21}, {"atoms": "O8–H18", "length_ang": 1.046, "bond_order": 0.62}, {"atoms": "O8–H22", "length_ang": 1.108, "bond_order": 0.55}]}, {"point": "the products' complex", "molecules": "Si₄H₁₀O + H₂ + 2 H₂O", "free_energy_at_25_C_kJ_per_mol": {"ωB97M-V": -19.2, "PBE0-D3(BJ)": -15.3, "r²SCAN-D4": -24.8, "LC-ωPBE-D3(BJ)": -16.2, "CCSD(T)": -14.8, "ωB97M-V in C-PCM": -19.8}, "energy_without_thermal_terms_by_ωB97M-V_kJ_per_mol": -42.1, "centre": "Si2", "centre's_charge": 0.52, "centre's_neighbours": [{"atoms": "Si2–H5", "group": "H₂, which leaves", "length_ang": 3.828, "bond_order": 0, "charge": -0.0}, {"atoms": "Si2–Si1", "group": "SiH₃", "length_ang": 2.35, "bond_order": 0.97, "charge": 0.38}, {"atoms": "Si2–Si3", "group": "SiH₃", "length_ang": 2.356, "bond_order": 0.95, "charge": 0.35}, {"atoms": "Si2–Si4", "group": "SiH₃", "length_ang": 2.357, "bond_order": 0.95, "charge": 0.34}, {"atoms": "Si2–O7", "group": "OH", "length_ang": 1.665, "bond_order": 0.77, "charge": -0.93, "hydrogen_bonds_accepted": 0}]}], "barrier": {"at_25_C_kJ_per_mol": {"ωB97M-V": 157.8, "PBE0-D3(BJ)": 142.4, "r²SCAN-D4": 131.6, "LC-ωPBE-D3(BJ)": 163.0, "CCSD(T)": 172.8, "ωB97M-V in C-PCM": 164.1}, "range_over_the_methods_kJ_per_mol": 41.2, "that_range_as_percent_of_ωB97M-V's_barrier": 26, "by_ωB97M-V_it_runs": "from the separate reactants to saddle 1", "its_parts_by_ωB97M-V_kJ_per_mol": {"energy_in_a_vacuum": 122.4, "the_continuum": -8.6, "zero_point_energy": -3.9, "thermal_enthalpy": -5.2, "minus_T_times_entropy": 53.2}, "the_same_rise_by_the_structures'_B3LYP-D4_kJ_per_mol": 166.4}, "rates": [{"celsius": 25, "barrier_by_ωB97M-V_kJ_per_mol": 157.8, "log10_of_the_rate_per_second_in_pure_water": {"ωB97M-V": -14.9, "PBE0-D3(BJ)": -12.1, "r²SCAN-D4": -10.3, "LC-ωPBE-D3(BJ)": -15.8, "CCSD(T)": -17.5, "ωB97M-V in C-PCM": -16.0}}, {"celsius": 80, "barrier_by_ωB97M-V_kJ_per_mol": 167.7, "log10_of_the_rate_per_second_in_pure_water": {"ωB97M-V": -11.9, "PBE0-D3(BJ)": -9.6, "r²SCAN-D4": -8.1, "LC-ωPBE-D3(BJ)": -12.7, "CCSD(T)": -14.1, "ωB97M-V in C-PCM": -12.9}}, {"celsius": 160, "barrier_by_ωB97M-V_kJ_per_mol": 182.0, "log10_of_the_rate_per_second_in_pure_water": {"ωB97M-V": -9.0, "PBE0-D3(BJ)": -7.1, "r²SCAN-D4": -5.8, "LC-ωPBE-D3(BJ)": -9.6, "CCSD(T)": -10.8, "ωB97M-V in C-PCM": -9.7}}], "net_reaction": {"about": "That bond's reaction with the neutral reagent, between separate molecules in the continuum with no explicit water, each at 1 mol/L but for water, which is pure. Against eight measured equilibria, ωB97M-V's net reactions are 28 kJ/mol (109%) too favourable for the four in which HF replaces a borate's OH, and 6 (47%) off on average for the rest.", "smiles": "O + [SiH3][SiH]([SiH3])[SiH3] >> O[Si]([SiH3])([SiH3])[SiH3] + [H][H]", "free_energy_at_25_C_kJ_per_mol": {"ωB97M-V": -34.3, "PBE0-D3(BJ)": -27.4, "r²SCAN-D4": -38.5, "LC-ωPBE-D3(BJ)": -30.3, "CCSD(T)": -31.4, "ωB97M-V in C-PCM": -41.6}, "energy_without_thermal_terms_by_ωB97M-V_kJ_per_mol": -20.8}, "other_saddles_or_held_points": {"about": "These are the structures' own B3LYP-D4 energies, with no thermal terms, above the reactants' complex. None is on the paths above.", "list": [{"between": ["the reactants' complex", "an adduct"], "is_a_saddle": true, "energy_kJ_per_mol": 143.1, "changing_bonds_ang": ["O–H 1.09", "O–H 2.63", "O–H 1.37"]}, {"between": ["the products' complex", "a side reaction's product"], "is_a_saddle": true, "energy_kJ_per_mol": 151.3, "changing_bonds_ang": ["Si–Si 2.46", "Si–H 1.56", "H–H 1.42", "O–H 1.08", "O–H 1.38"]}]}, "starts_in_the_search": 9456, "series": ["Si–H, with H or SiH₃ on the centre, in which what changes is the number of SiH₃ groups on the centre", "Si–H, with OH or SiH₃ on the centre, in which what changes is the number of SiH₃ groups on the centre", "Si–H, with F or SiH₃ on the centre, in which what changes is the number of SiH₃ groups on the centre", "Si–H, with SiH₃ or GeH₃ on the centre, in which what changes is the number of GeH₃ groups on the centre", "M–H with three M′H₃ groups, in which what changes is the elements M and M′", "Si–H, with SiH₃ or OSiH₃ on the centre, in which what changes is the number of OSiH₃ groups on the centre", "Si(SiH₃)₃–H with each etchant"], "structures_ang": {"the separate cluster": ["Si -0.854 -2.035 -0.219", "Si -0.554 0.232 0.304", "Si -0.176 1.452 -1.663", "Si 1.281 0.477 1.745", "H 0.366 -2.557 -0.890", "H -1.093 -2.835 1.012", "H -2.010 -2.222 -1.136", "H -1.780 0.748 0.977", "H 1.048 0.942 -2.337", "H 0.017 2.896 -1.365", "H -1.322 1.314 -2.602", "H 1.491 1.907 2.096", "H 1.077 -0.292 3.001", "H 2.510 -0.028 1.078"], "the reactants' complex": ["Si 2.625 -0.370 2.018", "Si 0.670 -0.171 0.736", "Si -1.115 0.463 2.120", "Si 0.179 -2.235 -0.267", "H 0.883 0.859 -0.319", "O 0.098 0.036 -3.317", "O -2.130 0.792 -1.867", "O -1.372 3.107 -0.551", "H 2.967 0.922 2.671", "H 3.775 -0.788 1.173", "H 2.426 -1.393 3.078", "H -0.897 1.816 2.695", "H -1.226 -0.508 3.242", "H -2.401 0.461 1.375", "H 0.120 -3.290 0.780", "H 1.224 -2.612 -1.255", "H -1.136 -2.192 -0.960", "H 0.150 -0.894 -3.588", "H 0.915 0.191 -2.817", "H -2.358 0.088 -1.242", "H -1.621 2.265 -1.002", "H -1.345 0.453 -2.359", "H -0.432 3.001 -0.343"], "saddle 1": ["Si 1.200 1.349 2.016", "Si 0.116 -0.174 0.588", "Si -0.419 -1.863 2.267", "Si 1.715 -1.412 -0.613", "H 0.412 1.064 -0.563", "O -2.261 0.394 -2.525", "O -1.510 0.017 0.032", "O -0.058 1.589 -2.704", "H 1.642 0.794 3.329", "H 2.396 1.938 1.347", "H 0.280 2.484 2.326", "H -1.336 -1.429 3.373", "H 0.852 -2.263 2.948", "H -1.016 -3.145 1.766", "H 2.284 -2.579 0.123", "H 2.851 -0.544 -1.039", "H 1.099 -1.954 -1.860", "H -1.016 1.171 -2.763", "H -3.053 0.955 -2.563", "H -2.154 -0.538 0.501", "H -2.095 0.222 -1.557", "H 0.217 1.366 -1.654", "H -0.148 2.557 -2.775"], "the products' complex": ["Si 0.273 0.705 -3.372", "Si 0.026 0.225 -1.085", "Si -1.753 1.514 -0.234", "Si 2.004 0.881 0.017", "H 1.713 -2.463 1.055", "O -1.366 -2.213 1.354", "O -0.269 -1.409 -0.950", "O -0.382 -0.447 3.219", "H -0.977 0.410 -4.123", "H 0.594 2.148 -3.539", "H 1.376 -0.094 -3.971", "H -3.049 1.105 -0.842", "H -1.517 2.949 -0.552", "H -1.875 1.384 1.243", "H 1.914 0.681 1.489", "H 2.246 2.328 -0.236", "H 3.181 0.118 -0.479", "H -2.327 -2.091 1.331", "H -1.044 -1.586 2.048", "H -0.672 -1.731 -0.097", "H 2.160 -2.530 1.667", "H 0.553 -0.295 3.008", "H -0.807 0.409 3.049"]}, "run_times": ["search by a learned potential (OrbMol-v2) plus a model of solvation, 4 runs (9 to 23 atoms): 21 to 1,327 s each on 16 vCPUs (AMD EPYC).", "convergence of saddles, with the descents to their ends, by B3LYP-D4 in C-PCM water, in PySCF, 3 runs (23 atoms): 525 to 717 s each on 8 vCPUs (AMD EPYC).", "relaxation of the lowest candidates by B3LYP-D4 in C-PCM water, in PySCF, 2 runs (23 atoms): 256 to 479 s each on 8 vCPUs (AMD EPYC).", "vibrations by B3LYP-D4 in C-PCM water, in PySCF, 5 runs (14 to 23 atoms): 98 to 508 s each on 16 vCPUs (AMD EPYC).", "relaxation of the lowest candidates by B3LYP-D4 in C-PCM water, in PySCF, 5 runs (2 to 15 atoms): 12 to 83 s each on 4 vCPUs (AMD EPYC).", "vibrations by B3LYP-D4 in C-PCM water, in PySCF, 3 runs (2 to 9 atoms): 4 to 60 s each on 4 vCPUs (AMD EPYC, Intel Xeon).", "search by a learned potential (OrbMol-v2) plus a model of solvation, 2 runs (2 to 3 atoms): 10 to 13 s each on 4 vCPUs (AMD EPYC).", "def2-TZVPD single points in PySCF, in four functionals in SMD water, and in ωB97M-V also in C-PCM and a vacuum, 8 runs (2 to 23 atoms): 5 to 504 s each on 4 vCPUs (AMD EPYC)."]}